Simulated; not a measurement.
{"title": "The residual resistivity of RuAl (CsCl type) with C between the sites, 2.8 for each 100 of all its sites", "composition, at.%": {"Ru": 48.6, "Al": 48.6, "C": 2.8}, "the perfect crystal": "RuAl (CsCl type), Pm-3m (221)", "series": ["The residual resistivity of RuAl (CsCl type) with C between the sites", "The residual resistivity of RuAl (CsCl type) with defects, about 3 for each 100 of all the crystal's sites", "The residual resistivity of conductors with C between the sites, about 3 for each 100 of all the crystal's sites"], "method": "The Kubo–Greenwood formula, summed by our own script on the levels and velocities of plane-wave PAW DFT in VASP 6.6.1, in r²SCAN, PBEsol and LDA, all on structures that PBEsol relaxed at 520 eV on 2×2×2 k-points. Each method has one self-consistent run on each cell, on 8 other inequivalent k-points, at 400 eV, with a Gaussian smearing of 0.1 eV and the PBE PAW datasets C, Al and Ru. The runs have no spin, and no moments were tried. A periodic cell conducts perfectly by itself, so each one's conductivity, as a mean over directions, was summed with an added scattering rate η of 0.1 to 0.5 eV (a Lorentzian's half width), and fitted to 1/(ρ + aη) + cη. The result is the cells' mean ρ, and the extrapolation is our own. The atoms are at rest, so it leaves out phonons, as well as grain boundaries, surfaces, spin–orbit coupling and localisation beyond the cell.", "structures found by": "Three supercells of different shapes each had 106 Ru and 106 Al sites. In each, 6 C atoms were put at random, but at least 2.45 Å apart, on images of one place. That place is the lowest that the learned potential PET-MAD found for a lone one, by relaxing it from 4 holes and points between neighbours. Each cell was shaken and relaxed on PET-MAD, and PBEsol then relaxed its atoms and its cell. The disorder is frozen in, and wasn't annealed. We didn't calculate whether the crystal would hold so much, or would hold it in this form, so a real film may instead have other defects, clusters or a second phase.", "our tests": "We compared about 680 of our results with about 3 defects for each 100 sites, in PBEsol, with the dilute limit by another method and program, which they needn't match exactly. In hosts with ample carriers, about 530 defects with no spin gave a median of 0.99 times that limit, with four fifths between 0.78 and 1.22 times, and all between 0.3 and 2.5. Another 70 weak scatterers, whose limit is under 5 µΩ·cm, gave 0.8 to 2.3 times, and 34 that were run with spin 0.2 to 1.9. In semimetals and other hosts with few carriers, 46 gave 0.1 to 3.3 times. That leaves out the cases that we call unresolved and ten whose guests lay in another place, and no larger amount was compared. The functionals share these errors, so their spread is no bound on them.", "lab check": "This method narrowly passed its lab check on crystals. r²SCAN (or PBEsol, for three with moments) was off by a factor of 1.32 on average, where our limit for passing is 1.35, against the measured residual resistivities of 21 crystals with 2 to 26% of vacancies or solutes. It gave 0.6 to 1.3 times the measured value, but 3.5 times for one nitride whose perfect crystal is unstable. It put in the right order all ten pairs that differ only in amount, and whose measured values differ by over 20%. None had interstitials or exchanged atoms, and none was of NiAl, TiN, Ru, Mo, Rh or Ir.", "results": {"r²SCAN": {"the residual resistivity, in µΩ·cm": 10.3, "the same from each cell alone, µΩ·cm": [9.7, 10.8, 10.2], "the same from η of 0.2 to 0.6 eV, µΩ·cm": 11.0, "the same for the perfect crystal, which should give zero, µΩ·cm": 0.2, "states at the Fermi level, per eV and atom": 0.67, "the perfect crystal's states there": 0.78}, "PBEsol": {"the residual resistivity, in µΩ·cm": 10.0, "the same from each cell alone, µΩ·cm": [9.5, 10.5, 10], "the same from η of 0.2 to 0.6 eV, µΩ·cm": 10.9, "the same for the perfect crystal, which should give zero, µΩ·cm": 0.2, "states at the Fermi level, per eV and atom": 0.71, "the perfect crystal's states there": 0.81}, "LDA": {"the residual resistivity, in µΩ·cm": 10, "the same from each cell alone, µΩ·cm": [9.5, 10.5, 9.9], "the same from η of 0.2 to 0.6 eV, µΩ·cm": 10.9, "the same for the perfect crystal, which should give zero, µΩ·cm": 0.2, "states at the Fermi level, per eV and atom": 0.7, "the perfect crystal's states there": 0.81}}, "the methods' range, as % of their mean": 3, "the resistivity over the number of defects for each 100 of all the sites, µΩ·cm": {"r²SCAN": 3.6, "PBEsol": 3.5, "LDA": 3.5}, "the relaxed cells, in PBEsol": {"density, g/cm³": 7.95, "the perfect crystal's density, g/cm³": 8.06, "swelling over the perfect crystal with as many sites, % by volume (unsure by 0.5 points or more)": 1.9, "a guest's mean number of host atoms within 1.25 times its distance from the second nearest": {"Al": 2.0, "Ru": 4.0}, "the largest principal strain of any cell against the perfect crystal, at equal volumes, % (unsure by up to 2 points)": 1.0, "rms move of the atoms from their sites, Å": 0.12, "shortest and typical distance from an atom of the first element to the nearest of the second, Å": {"C–C": [3.03, 5.45], "C–Al": [1.88, 1.93], "C–Ru": [1.97, 2.02], "Al–Al": [2.38, 2.94], "Al–Ru": [2.39, 2.56], "Ru–Ru": [2.81, 2.93]}}, "the first cell": {"vectors, Å": [[0.001, -12.068, 5.956], [2.997, -6.03, -11.902], [14.971, 3.013, 2.973]], "atoms, Å": [["C", 14.95, -1.55, 4.44], ["C", 4.51, -8.99, -1.47], ["C", 8.99, -16.6, -4.46], ["C", 4.46, -6.05, -10.43], ["C", 13.47, 0.0, -1.5], ["C", 4.44, -15.14, -1.44], ["Al", 4.52, -10.58, -7.41], ["Al", 4.4, -16.18, -4.51], ["Al", 4.46, -13.48, -4.49], ["Al", 4.47, -13.25, -1.45], ["Al", 4.49, -10.58, -4.48], ["Al", 4.5, -10.87, -1.47], ["Al", 4.5, -10.57, 1.54], ["Al", 4.47, -10.54, 4.45], ["Al", 4.48, -7.67, -7.39], ["Al", 4.5, -7.55, -4.48], ["Al", 4.57, -7.08, -1.54], ["Al", 4.54, -7.51, 1.5], ["Al", 4.56, -7.55, 4.47], ["Al", 4.46, -4.99, -7.39], ["Al", 4.48, -4.55, -4.47], ["Al", 4.55, -4.47, -1.54], ["Al", 4.58, -4.52, 1.49], ["Al", 7.55, -10.57, -7.4], ["Al", 4.48, -13.54, 1.53], ["Al", 4.52, -1.5, -1.54], ["Al", 4.52, -1.56, 1.46], ["Al", 7.06, -16.55, -4.45], ["Al", 7.5, -13.56, -4.47], ["Al", 7.51, -13.54, -1.46], ["Al", 7.53, -10.56, -4.47], ["Al", 7.52, -10.58, -1.48], ["Al", 7.52, -10.55, 1.52], ["Al", 7.54, -10.56, 4.45], ["Al", 7.53, -7.56, -7.41], ["Al", 7.54, -7.57, -4.46], ["Al", 7.51, -7.51, -1.5], ["Al", 7.5, -7.54, 1.5], ["Al", 7.49, -7.55, 4.46], ["Al", 10.52, -13.58, -4.44], ["Al", 7.45, -4.56, -7.43], ["Al", 7.53, -4.5, -4.51], ["Al", 7.5, -4.49, -1.51], ["Al", 7.51, -4.49, 1.5], ["Al", 10.49, -10.56, -7.43], ["Al", 7.52, -13.57, 1.51], ["Al", 7.51, -1.5, -1.51], ["Al", 7.53, -1.5, 1.47], ["Al", 10.49, -7.54, -7.44], ["Al", 7.92, 1.51, 1.47], ["Al", 10.48, -13.57, -1.47], ["Al", 10.48, -10.57, -4.44], ["Al", 10.48, -10.56, -1.47], ["Al", 10.48, -10.55, 1.48], ["Al", 10.5, -10.51, 4.45], ["Al", 10.47, -7.55, -4.46], ["Al", 10.47, -7.55, -1.49], ["Al", 10.45, -7.52, 1.46], ["Al", 10.49, -7.5, 4.45], ["Al", 13.47, -13.54, -4.43], ["Al", 10.51, -4.52, -7.44], ["Al", 10.45, -4.54, -4.51], ["Al", 10.46, -4.55, -1.5], ["Al", 10.43, -4.57, 1.48], ["Al", 10.45, -4.54, 4.46], ["Al", 10.48, -1.52, -4.48], ["Al", 10.5, -1.56, -1.52], ["Al", 10.47, -1.53, 1.47], ["Al", 13.42, -7.57, -7.43], ["Al", 10.53, 1.55, 1.47], ["Al", 13.51, -13.55, -1.44], ["Al", 13.43, -10.58, -4.43], ["Al", 13.47, -10.57, -1.45], ["Al", 13.48, -10.52, 1.49], ["Al", 13.48, -10.13, 4.48], ["Al", 13.44, -7.55, -4.45], ["Al", 13.46, -7.54, -1.48], ["Al", 13.48, -7.51, 1.49], ["Al", 13.48, -7.46, 4.47], ["Al", 13.46, -7.5, 7.45], ["Al", 13.48, -4.52, -7.44], ["Al", 13.45, -4.53, -4.47], ["Al", 13.47, -4.6, -1.48], ["Al", 13.48, -4.56, 1.49], ["Al", 13.44, -4.53, 4.46], ["Al", 16.43, -10.53, -4.47], ["Al", 13.49, -1.55, -4.48], ["Al", 13.47, -1.95, -1.49], ["Al", 13.42, -1.57, 1.46], ["Al", 13.03, -1.53, 4.45], ["Al", 13.46, 1.54, 1.48], ["Al", 16.4, -4.58, -7.48], ["Al", 16.45, -13.55, -1.48], ["Al", 16.42, -10.54, -1.49], ["Al", 16.43, -10.51, 1.52], ["Al", 1.47, -13.54, 1.53], ["Al", 16.41, -7.57, -4.44], ["Al", 16.44, -7.54, -1.5], ["Al", 1.5, -10.53, -1.48], ["Al", 1.48, -10.5, 1.53], ["Al", 1.49, -10.47, 4.46], ["Al", 16.46, -4.59, -4.47], ["Al", 16.45, -4.58, -1.47], ["Al", 1.52, -7.54, -1.48], ["Al", 1.54, -7.53, 1.5], ["Al", 4.48, -13.53, -7.45], ["Al", 16.45, -1.56, -4.47], ["Al", 1.47, -4.56, -4.47], ["Al", 1.53, -4.53, -1.51], ["Al", 1.93, -4.57, 1.52], ["Al", 1.48, -1.56, -1.52], ["Al", 4.54, -7.98, -10.43], ["Ru", 14.95, -2.97, 5.89], ["Ru", 3.03, -6.04, -11.86], ["Ru", 2.92, -15.0, -5.97], ["Ru", 3.0, -15.05, -2.87], ["Ru", 2.97, -12.05, -5.98], ["Ru", 2.93, -12.05, -3.01], ["Ru", 2.94, -12.04, 0.08], ["Ru", 2.98, -12.05, 3.03], ["Ru", 2.95, -9.17, -8.98], ["Ru", 2.98, -9.09, -5.95], ["Ru", 3.07, -9.05, -2.92], ["Ru", 3.09, -9.03, -0.05], ["Ru", 3.02, -9.02, 2.96], ["Ru", 3.01, -6.13, -9.02], ["Ru", 2.93, -6.11, -5.92], ["Ru", 2.96, -6.01, -3.03], ["Ru", 3.03, -6.04, -0.01], ["Ru", 3.07, -6.07, 3.03], ["Ru", 3.0, -3.02, -5.98], ["Ru", 2.97, -3.02, -3.02], ["Ru", 3.07, -3.03, -0.08], ["Ru", 2.9, -0.04, 0.02], ["Ru", 5.99, -15.0, -5.99], ["Ru", 5.91, -15.02, -2.88], ["Ru", 6.02, -12.06, -5.95], ["Ru", 6.04, -12.06, -3.01], ["Ru", 6.05, -12.06, 0.07], ["Ru", 6.01, -12.06, 3.01], ["Ru", 6.08, -9.07, -8.85], ["Ru", 6.01, -9.07, -5.91], ["Ru", 5.95, -9.04, -2.91], ["Ru", 5.96, -9.04, -0.04], ["Ru", 6.01, -9.06, 2.98], ["Ru", 6.01, -9.13, 6.01], ["Ru", 5.92, -6.15, -8.98], ["Ru", 6.04, -6.09, -5.93], ["Ru", 6.07, -5.98, -3.06], ["Ru", 6.07, -5.98, 0.03], ["Ru", 6.03, -6.03, 2.98], ["Ru", 5.9, -3.02, -6.01], ["Ru", 6.01, -3.01, -3.04], ["Ru", 6.02, -2.98, -0.02], ["Ru", 6.02, -2.99, 2.98], ["Ru", 5.98, 0.07, 0.05], ["Ru", 8.95, -15.16, -3.03], ["Ru", 9.02, -12.1, -5.94], ["Ru", 9.0, -12.1, -2.97], ["Ru", 9.0, -12.06, 0.02], ["Ru", 9.04, -12.07, 2.98], ["Ru", 9.02, -9.06, -5.94], ["Ru", 8.97, -9.06, -2.96], ["Ru", 8.96, -9.05, 0.0], ["Ru", 9.0, -9.04, 2.98], ["Ru", 9.03, -9.0, 5.91], ["Ru", 8.97, -5.97, -8.99], ["Ru", 8.99, -6.04, -5.99], ["Ru", 8.99, -6.03, -2.99], ["Ru", 8.97, -6.03, -0.01], ["Ru", 8.97, -6.04, 2.98], ["Ru", 8.96, -3.02, -6.0], ["Ru", 9.0, -3.02, -3.0], ["Ru", 8.99, -3.01, -0.02], ["Ru", 8.98, -3.02, 2.98], ["Ru", 9.07, -0.03, -0.06], ["Ru", 12.02, -15.04, -2.92], ["Ru", 11.97, -12.07, -5.94], ["Ru", 11.97, -12.07, -2.94], ["Ru", 11.99, -12.07, 0.04], ["Ru", 12.05, -12.07, 3.02], ["Ru", 11.96, -9.06, -5.93], ["Ru", 11.96, -9.05, -2.95], ["Ru", 11.97, -9.04, 0.0], ["Ru", 11.95, -8.99, 2.93], ["Ru", 11.95, -8.98, 5.98], ["Ru", 12.02, -6.06, -8.9], ["Ru", 11.97, -6.04, -5.95], ["Ru", 11.96, -6.04, -2.98], ["Ru", 11.96, -6.05, 0.0], ["Ru", 11.97, -6.03, 2.96], ["Ru", 11.95, -6.01, 5.96], ["Ru", 11.98, -3.02, -5.96], ["Ru", 11.94, -3.08, -3.02], ["Ru", 11.93, -3.09, 0.03], ["Ru", 11.92, -3.08, 2.93], ["Ru", 12.03, 0.0, -0.08], ["Ru", 11.93, 0.01, 2.89], ["Ru", 15.0, -15.06, -2.97], ["Ru", 14.96, -12.05, -2.96], ["Ru", 15.0, -12.06, 0.06], ["Ru", 14.92, -12.07, 3.05], ["Ru", 14.9, -9.1, -5.91], ["Ru", 14.93, -9.05, -2.97], ["Ru", 14.96, -9.03, 0.01], ["Ru", 15.0, -8.98, 2.96], ["Ru", 14.99, -8.99, 6.03], ["Ru", 14.91, -6.02, -5.92], ["Ru", 14.94, -6.05, -2.98], ["Ru", 15.0, -6.04, 0.01], ["Ru", 15.01, -5.99, 2.99], ["Ru", 14.96, -5.97, 5.96], ["Ru", 15.0, -3.04, -5.95], ["Ru", 15.0, -3.09, -3.01], ["Ru", 15.0, -3.07, 0.06], ["Ru", 14.98, -2.97, 3.03], ["Ru", 14.9, -0.02, -0.04], ["Ru", 14.92, -0.11, 2.97]]}, "run_times": ["relaxations with the learned potential PET-MAD, and not DFT, 5 runs (55 to 218 atoms): 30 to 62 s each on 4 vCPUs (AMD EPYC).", "PBEsol relaxation, in VASP, 4 runs (212 to 218 atoms): 862 to 2,716 s each on 32 vCPUs (AMD EPYC).", "r²SCAN single point with optical matrix elements, in VASP, 6 runs (212 to 218 atoms): 1,491 to 5,590 s each on 32 vCPUs (AMD EPYC, Intel Xeon).", "PBEsol single point with optical matrix elements, in VASP, 6 runs (212 to 218 atoms): 1,278 to 2,617 s each on 32 vCPUs (AMD EPYC, Intel Xeon).", "LDA single point with optical matrix elements, in VASP, 6 runs (212 to 218 atoms): 1,109 to 5,052 s each on 32 vCPUs (AMD EPYC)."]}